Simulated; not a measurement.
{"formula": "PtCuZn", "space_group": "Imm2", "property": "optical response and colour of a metal", "method": {"name": "r²SCAN", "program": "dft", "known_error": "In our tests on 21 metals, its reflectance near 633 nm missed the measured one by 4 percentage points in the median, but by 19 to 28 in copper, TiN and AuAl₂, and in an earlier test by 38 in VN."}, "notes": ["The spectrum is that of independent particles, without local fields or spin–orbit coupling. The free electrons' damping isn't calculated, but taken as 0.1 eV. The transitions between bands are smeared by 0.1 eV, and their lifetimes, which would smooth peaks and dips, are left out.", "A reflectance is a flat surface's at normal incidence, and the colour is that of its mirror reflection in daylight. They and ε are means over polarisations. The film is free-standing and has that mean ε, and the sunlight is AM1.5G. The sphere is far smaller than the wavelength, and a value for a range is a mean over photon energy.", "r²SCAN puts the filled d bands of Cu too high, so any transitions from them begin too low, in a true metal by some tenths of an eV.", "The lowest plasmon is taken as the first energy at which ε₁ rises through zero with an ε₂ under 2, or under 5 if that zero is sharp. The strongest peak of energy loss can lie far higher. Over 8 eV ε₁ often grazes zero, so the plasmon can be many eV wide, and another zero could have counted. Its energy hasn't been tested against measurement."], "structure": {"cell": {"a": 2.779, "b": 3.655, "c": 7.95}, "sites": [["Pt", "2a", 0, 0, 0], ["Cu", "2a", 0, 0, 0.3317], ["Zn", "2a", 0, 0, 0.6664]], "relaxed_in": "r²SCAN", "starting_structure": "a calculated one from the Alexandria database"}, "values": {"unscreened_plasma_energy_of_free_electrons_eV": 7.05, "least_unscreened_plasma_energy_over_polarisations_eV": 6.16, "polarisation_of_plasmon_and_onset": "along c", "lowest_plasmon_eV": 15.46, "interband_onset_eV": null, "reflectance_percent": {"450 nm": 54, "550 nm": 59, "633 nm": 63, "650 nm": 63}, "permittivity_at_633_nm": {"ε1": -6.6, "ε2": 17}, "interband_ε2": {"0.5 eV": 20, "0.75 eV": 19, "1 eV": 22, "1.25 eV": 18, "1.5 eV": 17, "2 eV": 16, "3 eV": 11, "5 eV": 6.5}, "plasmonic_quality_−ε1/ε2_at_633_nm": 0.38, "colour_CIELAB": {"L*": 81, "a*": 1, "b*": 5, "C*": 5}, "sunlight_absorbed_by_an_opaque_piece_percent": 33, "daylight_through_a_10_nm_film_percent": 28, "width_of_hyperbolic_range_eV": 0.0, "absorption_of_a_small_sphere_in_water_um2_per_um3": {"400 to 700 nm": 20, "700 to 1350 nm": 4.9}, "mean_interband_ε2_from_800_to_2500_nm": 19}, "ground_state": {"method": "r²SCAN", "program": "dft", "energy_above_hull_meV_per_atom": 68, "magnetic_order": "none"}, "notes_on_the_results": {"notes": ["The free electrons' plasma energy is 7.05 eV (6.2 along a, 7.1 along b and 7.8 along c). The plasmon is given for light polarised along c, where the crystal conducts best. That polarisation's ε₁ first rises through zero at 6.53 eV, but with an ε₂ of 4.1 that is too damped to count as a plasmon. With such a loss a zero counts only if its width is under a fifth of its energy, and this one's width is 4.33 eV. The lowest zero that is sharp, or has little loss, is the plasmon at 15.46 eV.", "Up to 8 eV, the mean ε₂ of the transitions between bands has a local peak of 22 at 1.0 eV. For light polarised along c, the ε₂ of the transitions between bands is already over 1 at 0.3 eV, the lowest energy that is looked at, so no onset is given. A clear window, in which it stays under 1 just above the plasmon, is looked for only where the plasmon lies under 5 eV.", "At 633 nm, by axis, ε is 1.2 + 23i along a, −11 + 16i along b and −10 + 12i along c. Depending on the polarisation, it reflects 55% along a, 66% along b and 67% along c, a contrast of 12 points.", "The absorption of a small sphere of it in water has no strong, clear peak between 0.5 and 5 eV, but rises to 66 μm² per μm³ by 5 eV. The sphere's plasmon needs ε₁ near −3.5 and a small ε₂.", "From 6.54 eV to 7.61 eV, ε₁ is negative for one polarisation and positive for another, and that is the widest of several such stretches. But to count as hyperbolic it has to be larger in size than ε₂ in both, and no such range is 0.05 eV wide. Within that stretch it comes nearest at 6.88 eV, where ε is −0.90 + 5.7i along a, 0.17 + 4.3i along b and 0.54 + 4.4i along c."]}, "run_times": {"this_property": ["r²SCAN single point with independent-particle optics (3 atoms, 1,536 k-points, 768-point k-mesh for the optics, 45 bands, k·p interpolation between the k-points): 49 s on 4 vCPUs (AMD EPYC)."]}}